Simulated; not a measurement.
{"formula": "Ag2InGaTe2Se2", "space_group": "C2", "property": "band gap under pressure", "method": {"name": "r²SCAN+rVV10, from cells of slightly less and more volume with the shape and atoms relaxed, at 0 K", "program": "dft", "known_error": "In our tests of r²SCAN on nine mostly stiff crystals without moments, the gap's dE/d ln V was on average 1.0 eV from the measured one and its dE/dP 7 meV per GPa, though a soft crystal's error per GPa can be many times that."}, "notes": ["The slopes leave out spin–orbit coupling, which can change them.", "The remaining notes are on the crystal's structure and ground state.", "r²SCAN+rVV10 puts Cu's and Ag's filled d levels too high, so such a compound's gap is typically 0.6 to 1.1 eV too narrow, and can close.", "With spin–orbit coupling a gap in r²SCAN+rVV10 is usually too narrow, so it needn't be nearer the real one than the gap without."], "values": {"gap_slope_with_pressure_meV_per_GPa": 44.2, "gap_slope_with_log_volume_eV": -2.22, "least_direct_gap_slope_with_log_volume_eV": -2.22, "hydrostatic_bulk_modulus_GPa": 50.3}, "structure": {"cell": {"a": 8.83, "b": 11.851, "c": 6.151, "beta": 134.28}, "sites": [["Ag", "2a", 0, 0, 0], ["Ag", "2b", 0, 0.7795, 0.5], ["In", "2a", 0, 0.5123, 0], ["Ga", "2b", 0, 0.2735, 0.5], ["Te", "4c", 0.2356, 0.1477, 0.4864], ["Se", "4c", 0.225, 0.3864, 0.9617]], "relaxed_in": "r²SCAN+rVV10", "starting_structure": "a calculated one from the Materials Project"}, "ground_state": {"method": "r²SCAN+rVV10", "program": "dft", "energy_above_hull_meV_per_atom": 24, "band_gap_eV": 0.65, "band_gap_with_spin_orbit_eV": 0.51, "magnetic_order": "none"}, "notes_on_the_results": {"notes": ["With 2% less and more volume (steps of 0.02 in ln V), and the shape and atoms relaxed, the pressure changes by +1.05 and −0.96 GPa, which is a bulk modulus of 50.3 GPa. Each 1% of volume changes a by 0.30%, b by 0.38% and c by 0.38%, and the angles too.", "The r²SCAN+rVV10 gap changes by +46 meV when squeezed and by −43 meV when stretched, so dE/d ln V is −2.22 eV and dE/dP is 44.2 meV per GPa.", "The gap stays direct, so the least direct gap has nearly the same slope."]}, "run_times": {"this_property": ["r²SCAN+rVV10 relaxation in a fixed cell, 9 runs (8 atoms, 180 k-points): from 9 s (1 step) to 28 s (4 steps) on 16 vCPUs (AMD EPYC), summing to 3.0 min.", "r²SCAN+rVV10 single point with band energies, 3 runs (8 atoms, bands at 60 k-points): from 8 s (96 k-points) to 10 s (5×5×5 k-mesh) on 16 vCPUs (AMD EPYC), summing to 27 s.", "Together these used 54 vCPU-minutes."]}}